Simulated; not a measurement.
{"formula": "CrMn6Ge6", "space_group": "P6/mmm", "property": "magnetocrystalline anisotropy and orbital moments", "method": {"name": "r²SCAN with spin–orbit coupling, in the projected form, by second variation, summed by tetrahedra, without the spins' canting", "program": "dft", "known_error": "On 20 ferromagnetic metals in our tests, given their measured structures and orders, it had the measured easy direction for 16 and the anisotropy constant within a factor of two for 10, but another order can reverse its sign. r²SCAN has no unique form for spins that can tilt. On 60 random magnets with small cells, in the DFT code but with smearing, older PAW data and coarser k-meshes, the spin–orbit part in its multicollinear form, which we trust less, differed from the projected form's by a median of 21%, and had the other sign for 6."}, "notes": ["In the calculated order, spins are parallel out to 2.55 Å, and opposed in all of the Cr–Mn pairs at 3.26 Å and in none of the Mn–Mn pairs at 4.07 Å. The real crystal's pattern can be another.", "The anisotropy field is 2K/M, the magnetic hardness is √(K/μ₀M²), and the bound on the energy product is for a coercivity as large as that field.", "The anisotropy is for 0 K, and includes the dipolar energy. We haven't tested the orbital moments against measurements.", "An element's sites are numbered as they come in the structure.", "The remaining notes are on the crystal's structure and ground state.", "r²SCAN puts the magnetic metals Cr, Fe and Co too low in energy beside many of their compounds, so one that has been made can seem unstable, most of all where that element is among its competing phases.", "r²SCAN can give a metal moments that are too large, or that the real one lacks, and can choose the wrong order."], "values": {"anisotropy_constant_MJ_per_m3": 0.35, "anisotropy_energy_meV_per_magnetic_atom": 0.057, "easy_axis": "c", "direction_is_clear_of_the_k_point_error": true, "anisotropy_field_T": 1.4, "magnetic_hardness_parameter": 1.05, "bound_on_the_energy_product_kJ_per_m3": 79, "spin_magnetisation_T": 0.63, "orbital_moments_μB": {"spins along c": {"Cr": -0.005, "Mn": 0.022}, "spins along a": {"Cr": -0.004, "Mn": 0.018}}}, "structure": {"cell": {"a": 5.096, "c": 8.136}, "sites": [["Cr", "1a", 0, 0, 0], ["Mn", "6i", 0.5, 0, 0.2501], ["Ge", "2c", "1/3", "2/3", 0], ["Ge", "2d", "1/3", "2/3", 0.5], ["Ge", "2e", 0, 0, 0.3283]], "relaxed_in": "r²SCAN", "starting_structure": "a calculated one, made by putting other elements into a structure from the Materials Project or the Crystallography Open Database and relaxing it with the learned potential PET-OMat"}, "ground_state": {"method": "r²SCAN", "program": "dft", "energy_above_hull_meV_per_atom": 56, "magnetic_order": "ferrimagnetic"}, "notes_on_the_results": {"notes": ["Spin–orbit coupling is added to the collinear state by second variation. In r²SCAN the spin moments within atomic spheres are Cr −3.69, Mn 2.43, Ge1 −0.09, Ge2 −0.12, Ge3 −0.14 μB. The magnetic atoms are taken to be those of Cr and Mn.", "The easy axis is c. Spins at right angles to it, along a, cost 0.057 meV per magnetic atom more, so K = 0.350 MJ/m³, to within about 0.014 from the k-points and how they are summed.", "In meV per magnetic atom, the energy along a less that along c is made of +0.100 from spin–orbit coupling in second variation with smearing, +0.003 from removing the smearing and −0.045 from the dipolar fields between the atoms (without a sample's shape). Half the change in each element's spin–orbit energy is Cr +0.008, Mn +0.114, Ge −0.023. That splits what two elements cause together equally between them, and would add up to the first part if second order were exact.", "Orbital moments are means over a site's atoms, projected on orthogonalised (Löwdin) atomic orbitals, in second variation, and positive where parallel to the atom's spin.", "The dipolar part is summed over the spin density of the run without spin–orbit coupling. It leaves out each atom's field on itself, taking an atom to be all the points that lie nearest to it.", "In its projected form, r²SCAN sees the spin density only along the direction that is being tested, so a tilt of the spins away from that direction has no exchange field. Symmetry lets the spins cant when they lie along some of these directions. The projected form leaves out the energy of that canting, which can exceed the whole anisotropy, and reverse its sign.", "The finest k-mesh has 2,560 points. The directions' energies are summed on it by tetrahedra, which have no smearing but converge more slowly with the k-mesh. The density, the spin and orbital moments and the elements' shares have a Gaussian smearing of 0.1 eV. The PAW data and the cutoff, of 528 eV, are the defaults of the DFT code."]}, "run_times": {"this_property": ["r²SCAN single point (13 atoms, 320 k-points, spin-polarised): 37 s on 4 vCPUs (Intel Xeon).", "NumPy and SciPy, dipolar sum over the spin density: 9 s on 4 vCPUs (Intel Xeon).", "r²SCAN single point with force-theorem magnetic anisotropy, continued from the converged state (13 atoms, 320 k-points, 2,560-point k-mesh for the non-self-consistent bands, spin-polarised): 4.7 min on 4 vCPUs (Intel Xeon).", "Together these used 22 vCPU-minutes."]}}